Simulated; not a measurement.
{"formula": "PbSnTe2", "space_group": "P4/mmm", "property": "phonon-limited carrier mobility", "of": {"carriers": "holes"}, "method": {"name": "An attempt at the Boltzmann equation with all phonons and electron–phonon matrix elements in PBEsol at the structure given", "program": "ABINIT 10.8.3"}, "notes": ["The remaining notes are on the crystal's structure and ground state.", "Without spin–orbit coupling, the gap in r²SCAN+rVV10 of a compound of Pb, Bi or Po can be far wider than the real one, as it is in PbTe and Bi₂Te₃.", "With spin–orbit coupling a gap in r²SCAN+rVV10 is usually too narrow, so it needn't be nearer the real one than the gap without."], "caution": "Some of these results are doubtful; see the notes after them.", "structure": {"cell": {"a": 4.537, "c": 6.414}, "sites": [["Pb", "1a", 0, 0, 0], ["Sn", "1d", 0.5, 0.5, 0.5], ["Te", "1b", 0, 0, 0.5], ["Te", "1c", 0.5, 0.5, 0]], "relaxed_in": "r²SCAN+rVV10", "starting_structure": "an ordered model of a disordered alloy, made by putting other elements into a structure from the Materials Project or the Crystallography Open Database and relaxing it with the learned potential PET-OMat"}, "values": {"drift_mobility_300K_cm2_per_V_s": null}, "ground_state": {"method": "r²SCAN+rVV10", "program": "our DFT code", "energy_above_hull_meV_per_atom": 8, "magnetic_order": "none"}, "notes_on_the_results": {"notes": ["No value is given, since we calculate the scattering in PBEsol, in which this crystal's valence and conduction bands overlap or lie under 0.1 eV apart, or else meet once spin–orbit coupling is added."], "on_the_method": {"known_error": "It leaves out defects, dopants, polarons and two-phonon scattering, and our tests, in which ten mobilities came out 0.7 to 3.2 times those measured, had no run that failed a check, as this one did."}}, "run_times": {"this_property": ["ABINIT, PBEsol search for band valleys with its ground state (4 atoms): 64 s on 32 vCPUs (AMD EPYC)."]}}